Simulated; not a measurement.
{"subject": "A step of wet etching: the Ge–O bond of Ge(OH)₃–OSiH₃, attacked in water by water, with 1 further water molecule", "context": "The cluster is a free molecule that stands for one site of SiGe's oxide, with no lattice to hold it. The etchant is met in rinses and every aqueous bath. Clusters and etchants are crossed systematically, so this needn't be a workable etch, and one step's rate isn't a film's etch rate.", "cluster_smiles": "[OH][Ge:1]([OH])([OH])[O:2][SiH3]", "etchant_smiles": "[OH2:3]", "numbered_atoms": "1 is the centre, 2 leaves it, and 3 or an atom like it attacks. Protons on N, O, S and halogens are free to move, so the names are of the starting forms.", "total_charge": 0, "method": {"search": "A learned potential (OrbMol-v2), with a correction for the solvent that we fitted to DFT, searched at random for the complexes, intermediates and saddles, with protons passing directly or by way of the other molecules. It kept only paths on which the named etchant breaks the named bond, though a water may bind the centre too, and which leave the cluster's other bonds whole. So an attack by another of the molecules, on another bond or on a capping group may be faster. Most of that search ran on a quicker network that we taught to copy the potential, which then refined the lowest. All structures are closed shells, so no path by way of radicals, or of the solid's own electrons and holes, was searched.", "structures_and_vibrations": "B3LYP-D4 in PySCF, in a C-PCM continuum of water with SMD's radii (but at least 2 Å for metals), then converged the lowest candidates, followed each saddle downhill to both its ends by relaxations in short steps, and gave the vibrations, by differences of its forces. Its basis is def2-SVP on H to F, and def2-TZVP on heavier atoms without the main groups' f functions, with diffuse functions on N, chalcogens and halogens. Every structure, vibration and energy here is from DFT or beyond. ", "energies": "Final energies are single points by PySCF, in the def2-TZVPD basis with density fitting, in SMD's continuum of water at 25 °C, with SMD18's radii for Br and I and at least 2 Å for each metal. Elements past Kr have def2's scalar-relativistic core potentials, and there is no other relativity, no spin–orbit coupling and no counterpoise correction. The second continuum is C-PCM, with 1.2 times the van der Waals radii (1.32 Å for H, and at least 2.4 Å for metals) and no surface tensions. The values in a vacuum are on the same structures. There most ions with two or more negative charges don't bind their last electrons, which only the basis holds in. CCSD(T) is a composite estimate of its basis limit in a vacuum, with ωB97M-V's solvation energy added: Hartree–Fock in quadruple zeta, MP2's correlation extrapolated from triple and quadruple zeta (both by PySCF), and Psi4's DLPNO-CCSD(T) less its local MP2 in triple zeta, with its normal cut-offs, but for a tight one on pairs and looser ones on triples. The bases are jun-cc-pV(n+d)Z for H, B to F and Al to Cl, cc-pwCVnZ for the d block, and aug-cc-pwCVnZ less its highest diffuse shell for the heavier p block, with core potentials from Cu on. The d block's outer cores and the heavier p block's d shells are correlated, and other cores are frozen. On 14 small reactions of ours, the local approximation was 0.014 eV (0.6% of their mean size) from canonical CCSD(T) on average, and at most 0.04 eV (3%), and bound every complex a little too weakly.", "charges_and_bond_orders": "Charges, Wiberg's bond orders (both in intrinsic atomic orbitals) and frontier levels are ωB97M-V's in SMD. Atoms are numbered by their lines in that point's own structure, and angles are in degrees.", "free_energies": "A free energy adds to each method's energy the zero-point and thermal terms of a rigid rotor and harmonic oscillator, with Grimme's free-rotor entropy for soft modes, at 1 mol/L. Each state is the lowest arrangement that was found for it, with no symmetry number or entropy of conformers, so values are for one bond. Changes of conformer and of hydrogen bonds, the moves of protons away from an intermediate's centre or within the reactants' and products' complexes, and a metal's uptake of water are all taken to be fast.", "barriers_and_rates": "The barrier is the largest rise in free energy along the path, from the separate reactants, their complex, or any intermediate that is reached before that rise's top. B3LYP-D4, with estimated thermal terms, judges which minima off the path are so reached. But where such a minimum seemed deep enough to raise the barrier, and its way in lay within about 30 kJ/mol of that top, ωB97M-V at 25 °C settles it for all methods. Every method's barrier is along the path that is lowest by ωB97M-V, which needn't be its own lowest. Rates are Eyring's, with no tunnelling or recrossing. The continuum is that of pure water at 25 °C at every temperature, which is a rough stand-in for a hot or concentrated bath, and its own entropy is counted in the energy. Bringing molecules together costs a gas's entropy here, so a barrier from the separate reactants probably grows too fast with temperature, by roughly 15 kJ/mol in 100 K, and these rates give no reliable activation energy."}, "known_errors": "These calculations missed their check against measurements, in every method. On 31 measured rates of molecules in water, ωB97M-V's barriers are 13 kJ/mol (17%) off on average, which is over a hundredfold in rate. It orders 49 of 53 clearly different pairs of molecules' rates rightly, but its differences are about as far off as the measured ones are large. Against 19 etch rates of Si, Ge and their compounds, each taken as one site's barrier, it's 27 kJ/mol (30%) off, and orders only 16 of 21 clear pairs rightly, so it doesn't predict selectivities. Its 22 activation energies are 30 kJ/mol (51%) too low on average. No molecule tested an oxidation, fluoride's attack on Si, or any bond of Si or Ge but Si–O, and nothing tested HfO₂, ZrO₂, a low-k film or any III–V compound but AlN. In our own tests, three new searches in place of the one, with an earlier and less thorough way of following them up, moved 102 barriers by 4 kJ/mol (6%) on average, 13 of them by over 10, and by at most 26. Converging and vibrating the structures again in a triple-zeta basis on every atom moved 21 smaller cases' barriers by 1.2 kJ/mol (1.4%) on average, and by at most 4. The forces leave out the grid's response. Adding it, on a finer grid, moved 34 structures' free energies by 0.3 kJ/mol on average (0.4% of a typical barrier), and by at most 3.", "separate_reactants": {"about": "The zero of every level is the cluster alone at 1 mol/L, and the etchant together with its waters at 27.7 mol/L, which is pure water's 55.3 shared among such clusters, each in the continuum.", "cluster": {"centre": "Ge2", "centre's_charge": 1.8, "centre's_neighbours": [{"atoms": "Ge2–O5", "group": "O(Si), which leaves", "length_ang": 1.762, "bond_order": 0.74, "charge": -0.98, "hydrogen_bonds_accepted": 0}, {"atoms": "Ge2–O1", "group": "OH", "length_ang": 1.772, "bond_order": 0.78, "charge": -0.86, "hydrogen_bonds_accepted": 0, "angle_from_the_leaving_atom": 102}, {"atoms": "Ge2–O3", "group": "OH", "length_ang": 1.771, "bond_order": 0.78, "charge": -0.87, "hydrogen_bonds_accepted": 0, "angle_from_the_leaving_atom": 113}, {"atoms": "Ge2–O4", "group": "OH", "length_ang": 1.771, "bond_order": 0.78, "charge": -0.87, "hydrogen_bonds_accepted": 0, "angle_from_the_leaving_atom": 112}], "highest_filled_eV": -11.138, "lowest_empty_eV": 0.47, "imaginary_modes_counted_as_real_per_cm": ["2i"]}, "etchant_with_its_waters": {"molecules": "2 H₂O", "highest_filled_eV": -11.431}}, "mechanism": "associative: the centre takes a new group, and the bond breaks afterwards", "lowest_path_found": [{"point": "the reactants' complex", "molecules": "GeSiH₆O₄ + 2 H₂O", "free_energy_at_25_C_kJ_per_mol": {"ωB97M-V": 16.6, "PBE0-D3(BJ)": 12.3, "r²SCAN-D4": 11.7, "LC-ωPBE-D3(BJ)": 18.1, "CCSD(T)": 18.5, "ωB97M-V in C-PCM": 17.4}, "energy_without_thermal_terms_by_ωB97M-V_kJ_per_mol": -36.5, "centre": "Ge2", "centre's_charge": 1.79, "centre's_neighbours": [{"atoms": "Ge2–O5", "group": "O(Si), which leaves", "length_ang": 1.776, "bond_order": 0.71, "charge": -0.98, "hydrogen_bonds_accepted": 0}, {"atoms": "Ge2–O1", "group": "OH", "length_ang": 1.767, "bond_order": 0.79, "charge": -0.89, "hydrogen_bonds_accepted": 0, "angle_from_the_leaving_atom": 110}, {"atoms": "Ge2–O3", "group": "OH", "length_ang": 1.768, "bond_order": 0.79, "charge": -0.9, "hydrogen_bonds_accepted": 0, "angle_from_the_leaving_atom": 110}, {"atoms": "Ge2–O4", "group": "OH", "length_ang": 1.767, "bond_order": 0.8, "charge": -0.86, "hydrogen_bonds_accepted": 0, "angle_from_the_leaving_atom": 109}]}, {"point": "saddle 1", "what": "Between the two ends of its descents, Ge2–O7 forms.", "unstable_mode_per_cm": "65i", "that_mode_mostly_changes": ["Ge2–O7"], "free_energy_at_25_C_kJ_per_mol": {"ωB97M-V": 30.2, "PBE0-D3(BJ)": 32.4, "r²SCAN-D4": 27.1, "LC-ωPBE-D3(BJ)": 36.4, "CCSD(T)": 36.2, "ωB97M-V in C-PCM": 22.1}, "energy_without_thermal_terms_by_ωB97M-V_kJ_per_mol": -18.4, "note": "By ωB97M-V, with the thermal terms, it lies under a neighbouring minimum, and so is no barrier from that side.", "centre": "Ge2", "centre's_charge": 1.78, "centre's_neighbours": [{"atoms": "Ge2–O5", "group": "O(Si), which leaves", "length_ang": 1.78, "bond_order": 0.71, "charge": -0.99, "hydrogen_bonds_accepted": 0}, {"atoms": "Ge2–O1", "group": "OH", "length_ang": 1.785, "bond_order": 0.74, "charge": -0.84, "hydrogen_bonds_accepted": 1, "angle_from_the_leaving_atom": 104}, {"atoms": "Ge2–O3", "group": "OH", "length_ang": 1.777, "bond_order": 0.77, "charge": -0.87, "hydrogen_bonds_accepted": 0, "angle_from_the_leaving_atom": 106}, {"atoms": "Ge2–O4", "group": "OH", "length_ang": 1.773, "bond_order": 0.78, "charge": -0.87, "hydrogen_bonds_accepted": 0, "angle_from_the_leaving_atom": 103}, {"atoms": "Ge2–O7", "group": "OH₂", "length_ang": 2.705, "bond_order": 0.1, "charge": -0.77, "hydrogen_bonds_accepted": 0, "angle_from_the_leaving_atom": 175}]}, {"point": "intermediate 1", "what": "an adduct", "molecules": "GeSiH₈O₅ + H₂O", "free_energy_at_25_C_kJ_per_mol": {"ωB97M-V": 30.4, "PBE0-D3(BJ)": 33.6, "r²SCAN-D4": 24.4, "LC-ωPBE-D3(BJ)": 37.4, "CCSD(T)": 42.5, "ωB97M-V in C-PCM": 23.8}, "energy_without_thermal_terms_by_ωB97M-V_kJ_per_mol": -27.3, "centre": "Ge2", "centre's_charge": 1.74, "centre's_neighbours": [{"atoms": "Ge2–O5", "group": "O(Si), which leaves", "length_ang": 1.823, "bond_order": 0.64, "charge": -1.0, "hydrogen_bonds_accepted": 0}, {"atoms": "Ge2–O1", "group": "OH₂", "length_ang": 2.175, "bond_order": 0.29, "charge": -0.7, "hydrogen_bonds_accepted": 0, "angle_from_the_leaving_atom": 179}, {"atoms": "Ge2–O3", "group": "OH", "length_ang": 1.79, "bond_order": 0.74, "charge": -0.88, "hydrogen_bonds_accepted": 0, "angle_from_the_leaving_atom": 98}, {"atoms": "Ge2–O4", "group": "OH", "length_ang": 1.789, "bond_order": 0.74, "charge": -0.87, "hydrogen_bonds_accepted": 0, "angle_from_the_leaving_atom": 96}, {"atoms": "Ge2–O8", "group": "OH", "length_ang": 1.801, "bond_order": 0.71, "charge": -0.85, "hydrogen_bonds_accepted": 1, "angle_from_the_leaving_atom": 97}]}, {"point": "saddle 2", "what": "Between the two ends of its descents, Ge2–O5 breaks, H9 moves from O7 to O5 and H15 moves from O8 to O7.", "unstable_mode_per_cm": "375i", "that_mode_mostly_changes": ["O8–H15", "O7–H15"], "free_energy_at_25_C_kJ_per_mol": {"ωB97M-V": 79.1, "PBE0-D3(BJ)": 76.6, "r²SCAN-D4": 62.3, "LC-ωPBE-D3(BJ)": 82.2, "CCSD(T)": 97.8, "ωB97M-V in C-PCM": 79.0}, "energy_without_thermal_terms_by_ωB97M-V_kJ_per_mol": 23.5, "centre": "Ge2", "centre's_charge": 1.73, "centre's_neighbours": [{"atoms": "Ge2–O5", "group": "O(Si), which leaves", "length_ang": 1.933, "bond_order": 0.5, "charge": -0.98, "hydrogen_bonds_accepted": 1}, {"atoms": "Ge2–O1", "group": "OH", "length_ang": 1.857, "bond_order": 0.64, "charge": -0.93, "hydrogen_bonds_accepted": 0, "angle_from_the_leaving_atom": 177}, {"atoms": "Ge2–O3", "group": "OH", "length_ang": 1.809, "bond_order": 0.72, "charge": -0.89, "hydrogen_bonds_accepted": 0, "angle_from_the_leaving_atom": 90}, {"atoms": "Ge2–O4", "group": "OH", "length_ang": 1.805, "bond_order": 0.72, "charge": -0.87, "hydrogen_bonds_accepted": 0, "angle_from_the_leaving_atom": 88}, {"atoms": "Ge2–O8", "group": "OH", "length_ang": 1.869, "bond_order": 0.58, "charge": -0.78, "hydrogen_bonds_accepted": 1, "angle_from_the_leaving_atom": 85}], "other_changing_bonds": [{"atoms": "O5–H9", "length_ang": 1.596, "bond_order": 0.15}, {"atoms": "O7–H9", "length_ang": 1.021, "bond_order": 0.67}, {"atoms": "O7–H15", "length_ang": 1.127, "bond_order": 0.5}, {"atoms": "O8–H15", "length_ang": 1.311, "bond_order": 0.33}]}, {"point": "the products' complex", "molecules": "GeH₄O₄ + SiH₄O + H₂O", "free_energy_at_25_C_kJ_per_mol": {"ωB97M-V": 27.2, "PBE0-D3(BJ)": 21.8, "r²SCAN-D4": 19.5, "LC-ωPBE-D3(BJ)": 29.2, "CCSD(T)": 29.5, "ωB97M-V in C-PCM": 27.6}, "energy_without_thermal_terms_by_ωB97M-V_kJ_per_mol": -23.6, "centre": "Ge2", "centre's_charge": 1.79, "centre's_neighbours": [{"atoms": "Ge2–O5", "group": "OH(Si), which leaves", "length_ang": 3.594, "bond_order": 0, "charge": -0.91, "hydrogen_bonds_accepted": 1}, {"atoms": "Ge2–O1", "group": "OH", "length_ang": 1.773, "bond_order": 0.79, "charge": -0.86, "hydrogen_bonds_accepted": 0}, {"atoms": "Ge2–O3", "group": "OH", "length_ang": 1.787, "bond_order": 0.73, "charge": -0.84, "hydrogen_bonds_accepted": 1}, {"atoms": "Ge2–O4", "group": "OH", "length_ang": 1.763, "bond_order": 0.81, "charge": -0.88, "hydrogen_bonds_accepted": 0}, {"atoms": "Ge2–O7", "group": "OH", "length_ang": 1.775, "bond_order": 0.77, "charge": -0.87, "hydrogen_bonds_accepted": 0}]}], "barrier": {"at_25_C_kJ_per_mol": {"ωB97M-V": 79.1, "PBE0-D3(BJ)": 76.6, "r²SCAN-D4": 62.3, "LC-ωPBE-D3(BJ)": 82.2, "CCSD(T)": 97.8, "ωB97M-V in C-PCM": 79.0}, "range_over_the_methods_kJ_per_mol": 35.5, "that_range_as_percent_of_ωB97M-V's_barrier": 45, "by_ωB97M-V_it_runs": "from the separate reactants to saddle 2", "its_parts_by_ωB97M-V_kJ_per_mol": {"energy_in_a_vacuum": 20.3, "the_continuum": 3.1, "zero_point_energy": 7.6, "thermal_enthalpy": -8.0, "minus_T_times_entropy": 56.0}, "the_same_rise_by_the_structures'_B3LYP-D4_kJ_per_mol": 78.2}, "rates": [{"celsius": 25, "barrier_by_ωB97M-V_kJ_per_mol": 79.1, "log10_of_the_rate_per_second_in_pure_water": {"ωB97M-V": -1.1, "PBE0-D3(BJ)": -0.6, "r²SCAN-D4": 1.9, "LC-ωPBE-D3(BJ)": -1.6, "CCSD(T)": -4.3, "ωB97M-V in C-PCM": -1.0}}, {"celsius": 80, "barrier_by_ωB97M-V_kJ_per_mol": 89.2, "log10_of_the_rate_per_second_in_pure_water": {"ωB97M-V": -0.3, "PBE0-D3(BJ)": 0.0, "r²SCAN-D4": 2.2, "LC-ωPBE-D3(BJ)": -0.8, "CCSD(T)": -3.1, "ωB97M-V in C-PCM": -0.3}}, {"celsius": 160, "barrier_by_ωB97M-V_kJ_per_mol": 103.9, "log10_of_the_rate_per_second_in_pure_water": {"ωB97M-V": 0.4, "PBE0-D3(BJ)": 0.7, "r²SCAN-D4": 2.5, "LC-ωPBE-D3(BJ)": 0.1, "CCSD(T)": -1.8, "ωB97M-V in C-PCM": 0.4}}], "another_path": {"mechanism": "associative: the centre takes a new group, and the bond breaks afterwards", "points": ["the reactants' complex", "saddle 1", "intermediate 1", {"point": "saddle 3", "what": "Between the two ends of its descents, H15 moves from O8 to O5 and H16 moves from O7 to O8.", "unstable_mode_per_cm": "375i", "that_mode_mostly_changes": ["O7–H16", "O8–H16"], "free_energy_at_25_C_kJ_per_mol": {"ωB97M-V": 79.4, "PBE0-D3(BJ)": 77.4, "r²SCAN-D4": 62.7, "LC-ωPBE-D3(BJ)": 83.1, "CCSD(T)": 98.1, "ωB97M-V in C-PCM": 80.6}, "energy_without_thermal_terms_by_ωB97M-V_kJ_per_mol": 23.8, "centre": "Ge2", "centre's_charge": 1.72, "centre's_neighbours": [{"atoms": "Ge2–O5", "group": "O(Si), which leaves", "length_ang": 1.916, "bond_order": 0.52, "charge": -0.98, "hydrogen_bonds_accepted": 1}, {"atoms": "Ge2–O1", "group": "OH", "length_ang": 1.868, "bond_order": 0.63, "charge": -0.93, "hydrogen_bonds_accepted": 0, "angle_from_the_leaving_atom": 176}, {"atoms": "Ge2–O3", "group": "OH", "length_ang": 1.806, "bond_order": 0.72, "charge": -0.89, "hydrogen_bonds_accepted": 0, "angle_from_the_leaving_atom": 89}, {"atoms": "Ge2–O4", "group": "OH", "length_ang": 1.811, "bond_order": 0.71, "charge": -0.88, "hydrogen_bonds_accepted": 0, "angle_from_the_leaving_atom": 88}, {"atoms": "Ge2–O7", "group": "OH", "length_ang": 1.87, "bond_order": 0.58, "charge": -0.78, "hydrogen_bonds_accepted": 1, "angle_from_the_leaving_atom": 86}], "other_changing_bonds": [{"atoms": "O5–H15", "length_ang": 1.598, "bond_order": 0.15}, {"atoms": "O7–H16", "length_ang": 1.313, "bond_order": 0.33}, {"atoms": "O8–H15", "length_ang": 1.021, "bond_order": 0.67}, {"atoms": "O8–H16", "length_ang": 1.126, "bond_order": 0.5}]}, {"point": "intermediate 2", "what": "an adduct", "molecules": "GeSiH₈O₅ + H₂O", "free_energy_at_25_C_kJ_per_mol": {"ωB97M-V": 43.1, "PBE0-D3(BJ)": 47.1, "r²SCAN-D4": 38.8, "LC-ωPBE-D3(BJ)": 48.8, "CCSD(T)": 54.3, "ωB97M-V in C-PCM": 41.2}, "energy_without_thermal_terms_by_ωB97M-V_kJ_per_mol": -7.0, "centre": "Ge2", "centre's_charge": 1.74, "centre's_neighbours": [{"atoms": "Ge2–O5", "group": "OH(Si), which leaves", "length_ang": 2.215, "bond_order": 0.26, "charge": -0.85, "hydrogen_bonds_accepted": 0}, {"atoms": "Ge2–O1", "group": "OH", "length_ang": 1.824, "bond_order": 0.69, "charge": -0.91, "hydrogen_bonds_accepted": 0, "angle_from_the_leaving_atom": 177}, {"atoms": "Ge2–O3", "group": "OH", "length_ang": 1.796, "bond_order": 0.73, "charge": -0.88, "hydrogen_bonds_accepted": 0, "angle_from_the_leaving_atom": 81}, {"atoms": "Ge2–O4", "group": "OH", "length_ang": 1.788, "bond_order": 0.75, "charge": -0.88, "hydrogen_bonds_accepted": 0, "angle_from_the_leaving_atom": 84}, {"atoms": "Ge2–O7", "group": "OH", "length_ang": 1.795, "bond_order": 0.72, "charge": -0.87, "hydrogen_bonds_accepted": 0, "angle_from_the_leaving_atom": 79}]}, {"point": "saddle 4", "what": "Between the two ends of its descents, Ge2–O5 breaks.", "unstable_mode_per_cm": "78i", "that_mode_mostly_changes": ["Ge2–O5"], "free_energy_at_25_C_kJ_per_mol": {"ωB97M-V": 39.3, "PBE0-D3(BJ)": 43.6, "r²SCAN-D4": 36.4, "LC-ωPBE-D3(BJ)": 45.6, "CCSD(T)": 48.6, "ωB97M-V in C-PCM": 35.4}, "energy_without_thermal_terms_by_ωB97M-V_kJ_per_mol": -6.2, "note": "By ωB97M-V, with the thermal terms, it lies under a neighbouring minimum, and so is no barrier from that side.", "centre": "Ge2", "centre's_charge": 1.75, "centre's_neighbours": [{"atoms": "Ge2–O5", "group": "OH(Si), which leaves", "length_ang": 2.4, "bond_order": 0.18, "charge": -0.87, "hydrogen_bonds_accepted": 0}, {"atoms": "Ge2–O1", "group": "OH", "length_ang": 1.807, "bond_order": 0.72, "charge": -0.9, "hydrogen_bonds_accepted": 0, "angle_from_the_leaving_atom": 178}, {"atoms": "Ge2–O3", "group": "OH", "length_ang": 1.783, "bond_order": 0.76, "charge": -0.88, "hydrogen_bonds_accepted": 0, "angle_from_the_leaving_atom": 80}, {"atoms": "Ge2–O4", "group": "OH", "length_ang": 1.786, "bond_order": 0.75, "charge": -0.88, "hydrogen_bonds_accepted": 0, "angle_from_the_leaving_atom": 79}, {"atoms": "Ge2–O8", "group": "OH", "length_ang": 1.789, "bond_order": 0.74, "charge": -0.86, "hydrogen_bonds_accepted": 0, "angle_from_the_leaving_atom": 77}], "other_imaginary_modes_counted_as_real_per_cm": ["6i"]}, "the products' complex"], "barrier_at_25_C_kJ_per_mol": {"ωB97M-V": 79.4, "PBE0-D3(BJ)": 77.4, "r²SCAN-D4": 62.7, "LC-ωPBE-D3(BJ)": 83.1, "CCSD(T)": 98.1, "ωB97M-V in C-PCM": 80.6}}, "net_reaction": {"about": "That bond's reaction with the neutral reagent, between separate molecules in the continuum with no explicit water, each at 1 mol/L but for water, which is pure. Against eight measured equilibria, ωB97M-V's net reactions are 28 kJ/mol (109%) too favourable for the four in which HF replaces a borate's OH, and 6 (47%) off on average for the rest.", "smiles": "O + [OH][Ge]([OH])([OH])[O][SiH3] >> O[SiH3] + [OH][Ge]([OH])([OH])[OH]", "free_energy_at_25_C_kJ_per_mol": {"ωB97M-V": 0.3, "PBE0-D3(BJ)": 0.3, "r²SCAN-D4": -0.8, "LC-ωPBE-D3(BJ)": 1.9, "CCSD(T)": 1.5, "ωB97M-V in C-PCM": 1.9}, "energy_without_thermal_terms_by_ωB97M-V_kJ_per_mol": 11.6}, "other_saddles_or_held_points": {"about": "These are the structures' own B3LYP-D4 energies, with no thermal terms, above the reactants' complex. None is on the paths above.", "list": [{"between": ["the reactants' complex", "intermediate 2"], "is_a_saddle": true, "energy_kJ_per_mol": 74.2, "changing_bonds_ang": ["O–H 1.22", "O–H 1.20", "O–H 1.63"]}]}, "starts_in_the_search": 11885, "series": ["Ge–OSiH₃, with OH or F on the centre, in which what changes is the number of F groups on the centre", "Ge(OH)₃–OSiH₃ with each etchant"], "structures_ang": {"the separate cluster": ["O 1.865 -1.162 -1.121", "Ge 0.266 -0.451 -0.840", "O -0.191 0.815 -1.991", "O -1.086 -1.580 -1.021", "O 0.420 0.152 0.808", "Si -0.483 0.978 1.921", "H 1.944 -1.561 -2.004", "H 0.478 1.516 -2.065", "H -0.996 -2.368 -0.460", "H -0.630 2.396 1.510", "H 0.240 0.899 3.210", "H -1.827 0.366 2.054"], "the reactants' complex": ["O -0.013 -2.174 -0.395", "Ge -0.181 -0.811 -1.507", "O 1.306 0.112 -1.762", "O -0.685 -1.572 -3.021", "O -1.475 0.270 -0.950", "Si -1.730 1.463 0.161", "O 0.660 -1.060 2.037", "O 2.106 0.908 0.696", "H 0.223 -1.859 0.513", "H 1.646 0.465 -0.893", "H -0.793 -0.935 -3.746", "H -1.610 0.924 1.539", "H -3.102 1.979 -0.055", "H -0.748 2.562 -0.012", "H -0.119 -0.730 2.515", "H 1.148 -1.594 2.685", "H 1.764 1.781 0.941", "H 1.603 0.269 1.252"], "saddle 1": ["O 1.040 0.845 0.655", "Ge -0.282 0.198 -0.356", "O -0.003 0.555 -2.074", "O -0.781 -1.462 0.017", "O -1.708 1.150 0.120", "Si -3.233 0.843 0.672", "O 1.747 -1.448 -1.056", "O 3.514 -0.352 0.773", "H 0.690 1.419 1.357", "H -0.065 -2.064 -0.252", "H 3.620 -0.890 1.572", "H -3.189 0.166 1.992", "H -3.976 -0.015 -0.284", "H -3.921 2.148 0.807", "H -0.661 1.194 -2.396", "H 2.513 -1.187 -0.495", "H 2.683 0.155 0.913", "H 2.014 -1.257 -1.967"], "intermediate 1": ["O -0.662 -0.278 2.120", "Ge -0.533 -0.119 -0.045", "O -2.225 -0.687 0.092", "O -0.124 1.590 0.285", "O -0.457 0.019 -1.862", "Si -0.076 1.225 -2.905", "O 1.762 -1.254 2.701", "O 0.768 -1.350 0.145", "H -1.345 -0.908 2.403", "H -2.621 -0.727 -0.794", "H -0.173 1.793 1.232", "H -0.166 0.676 -4.282", "H -1.015 2.372 -2.790", "H 1.305 1.728 -2.684", "H 2.448 -0.586 2.855", "H 1.733 -1.378 1.726", "H 0.197 -0.594 2.519", "H 1.184 -1.520 -0.716"], "saddle 2": ["O 1.310 1.283 2.258", "Ge 0.394 0.626 0.783", "O 1.377 1.614 -0.370", "O -1.192 1.130 1.481", "O -0.581 -0.143 -0.699", "Si -2.077 0.234 -1.270", "O 0.729 -2.291 -0.971", "O 0.983 -1.119 1.105", "H 0.126 -1.492 -1.174", "H 1.109 1.413 -1.280", "H -1.046 1.637 2.295", "H -2.213 -0.406 -2.605", "H -3.164 -0.283 -0.399", "H -2.251 1.701 -1.429", "H 1.007 -1.892 0.046", "H 1.501 -2.235 -1.561", "H 2.255 1.383 2.068", "H 1.733 -1.160 1.720"], "the products' complex": ["O 1.956 -2.245 2.046", "Ge 1.216 -1.051 0.964", "O 2.003 -0.993 -0.639", "O -0.469 -1.567 0.914", "O -1.698 0.301 -0.648", "Si -2.378 1.660 0.016", "O 1.441 0.639 1.461", "O 0.380 0.572 -2.288", "H 2.907 -2.089 2.175", "H 2.129 -1.876 -1.025", "H -1.004 -0.939 0.362", "H -3.419 1.186 0.956", "H -2.992 2.510 -1.035", "H -1.367 2.462 0.750", "H 0.963 0.851 2.280", "H 0.255 0.158 -3.156", "H -0.957 0.417 -1.313", "H 1.034 0.003 -1.820"], "saddle 3": ["O -0.904 0.418 2.635", "Ge -0.135 0.156 0.953", "O 0.483 -1.465 1.454", "O 0.882 1.653 0.993", "O 0.552 -0.178 -0.804", "Si 2.054 0.150 -1.389", "O -1.808 0.264 0.125", "O -1.582 -0.788 -2.020", "H -2.542 0.147 0.750", "H 0.244 -1.630 2.380", "H 0.825 2.072 1.866", "H 2.194 1.565 -1.818", "H 3.109 -0.149 -0.389", "H 2.267 -0.716 -2.579", "H -0.591 -0.702 -1.790", "H -1.902 -0.340 -1.038", "H -1.345 1.278 2.699", "H -1.801 -1.736 -2.027"], "intermediate 2": ["O 1.430 2.457 -1.478", "Ge 0.682 1.039 -0.607", "O 0.190 -0.009 -1.979", "O -0.565 2.058 0.169", "O -0.267 -0.603 0.538", "Si 0.358 -1.461 1.833", "O 2.069 0.446 0.367", "O -2.589 -1.294 -0.442", "H 2.184 2.190 -2.025", "H 0.367 0.453 -2.815", "H -1.113 1.533 0.773", "H -0.739 -2.327 2.328", "H 0.773 -0.520 2.894", "H 1.497 -2.302 1.406", "H -1.168 -0.872 0.169", "H 2.819 1.058 0.295", "H -2.611 -1.054 -1.383", "H -3.319 -0.793 -0.043"], "saddle 4": ["O 2.039 2.195 -1.489", "Ge 1.020 0.904 -0.739", "O 2.247 0.027 0.213", "O -0.139 1.936 0.146", "O -0.358 -0.752 0.318", "Si -1.389 -1.815 -0.445", "O -0.818 -0.033 2.823", "O 0.337 0.004 -2.126", "H 2.831 1.835 -1.918", "H 1.844 -0.753 0.628", "H 0.116 2.869 0.051", "H -0.593 -2.739 -1.280", "H -2.384 -1.101 -1.278", "H -2.104 -2.581 0.607", "H -1.375 0.762 2.850", "H -1.311 -0.696 3.333", "H -0.559 -0.494 1.265", "H 0.597 0.429 -2.960"]}, "run_times": ["search by a learned potential (OrbMol-v2) plus a model of solvation, 2 runs (12 to 18 atoms): 72 to 912 s each on 16 vCPUs (AMD EPYC).", "convergence of saddles, with the descents to their ends, by B3LYP-D4 in C-PCM water, in PySCF, 7 runs (18 atoms): 183 to 542 s each on 8 vCPUs (AMD EPYC, Intel Xeon).", "relaxation of the lowest candidates by B3LYP-D4 in C-PCM water, in PySCF, 4 runs (18 atoms): 195 to 380 s each on 8 vCPUs (AMD EPYC).", "vibrations by B3LYP-D4 in C-PCM water, in PySCF, 8 runs (18 atoms): 211 to 429 s each on 16 vCPUs (AMD EPYC, Intel Xeon).", "def2-TZVPD single points in PySCF, in four functionals in SMD water, and in ωB97M-V also in C-PCM and a vacuum, 16 runs (3 to 18 atoms): 18 to 646 s each on 4 vCPUs (AMD EPYC, Intel Xeon).", "relaxation of the lowest candidates by B3LYP-D4 in C-PCM water, in PySCF, 5 runs (3 to 12 atoms): 16 to 307 s each on 4 vCPUs (AMD EPYC, Intel Xeon).", "vibrations by B3LYP-D4 in C-PCM water, in PySCF, 5 runs (3 to 12 atoms): 7 to 275 s each on 4 vCPUs (AMD EPYC).", "search by a learned potential (OrbMol-v2) plus a model of solvation, 4 runs (3 to 9 atoms): 10 to 198 s each on 4 vCPUs (AMD EPYC, Intel Xeon)."]}